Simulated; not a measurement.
{"formula": "TaNi2Se2S", "space_group": "P2_1/m", "property": "plasma frequency and Fermi velocity", "method": {"name": "r²SCAN+rVV10", "program": "The DFT code and BoltzTraP2 26.3.1", "known_error": "In our tests on 28 metals, its plasma frequencies missed the measured ones by 13% in the median and were mostly too high, most of all in the magnets Fe and FeSn, at 1.7 and 2.6 times the measured."}, "notes": ["BoltzTraP2 interpolated the bands from 1809 irreducible k-points. The sums over the Fermi surface are at 300 K, without spin–orbit coupling. The plasma frequency is Drude's, unscreened. All electrons are taken to have one mean free path λ, which isn't calculated. Correlations that make electrons heavier are left out."], "values": {"plasma_frequency_eV": 1.7, "rms_fermi_velocity_1e5_m_per_s": 1.81, "resistivity_times_mean_free_path_1e-16_ohm_m2": 34.4, "lowest_plasma_frequency_eV": 0.96, "highest_plasma_frequency_eV": 2.43, "resistivity_times_mean_free_path_along_best_axis_1e-16_ohm_m2": 18.2, "resistivity_times_mean_free_path_along_worst_axis_1e-16_ohm_m2": 90.4}, "structure": {"cell": {"a": 6.834, "b": 3.541, "c": 9.487, "beta": 104.05}, "sites": [["Ni", "2e", 0.0614, 0.25, 0.4315], ["Ni", "2e", 0.5879, 0.25, 0.0856], ["Ta", "2e", 0.2176, 0.25, 0.7084], ["Se", "2e", 0.7119, 0.25, 0.4901], ["Se", "2e", 0.9572, 0.25, 0.1683], ["S", "2e", 0.5563, 0.25, 0.8417]], "relaxed_in": "r²SCAN+rVV10", "starting_structure": "a calculated one, made by putting other elements into a structure from the Materials Project or the Crystallography Open Database and relaxing it with the learned potential PET-OMat"}, "ground_state": {"method": "r²SCAN+rVV10", "program": "dft", "energy_above_hull_meV_per_atom": 42, "magnetic_order": "none"}, "notes_on_the_results": {"notes": ["The plasma frequency is 2.43 eV along b, 1.36 at 15° from the normal to the bc plane and 0.96 at 15° from c, with a root mean square of 1.70. On their own k-mesh, these sums have 0.63 states per eV and atom at the Fermi level.", "The resistivity times λ is 18.2 × 10⁻¹⁶ Ω m² along b, 47.2 at 14° from the normal to the bc plane and 90.4 at 14° from c, with a harmonic mean of 34.4."]}, "run_times": {"this_property": ["r²SCAN+rVV10 single point with band energies, 8 runs (12 atoms, 192 k-points): from 13 s (bands at 100 k-points) to 38 s (bands at 905 k-points) on 16 vCPUs (AMD EPYC), summing to 3.7 min.", "BoltzTraP2, band interpolation and Boltzmann transport, 4 runs (12 atoms, 6 bands): from 2 s (100 irreducible k-points) to 13 s (1,809 irreducible k-points) on 4 vCPUs (AMD EPYC), summing to 21 s.", "Together these used 60 vCPU-minutes."]}}